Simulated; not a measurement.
{"what": "The least recoil energy that knocks Cl off a surface, as in sputtering and in the ion step of plasma atomic layer etching", "surface": "a rearranged form of bare monoclinic HfO₂(001), then modified (O replaced by 2 Cl: 1 in the cell, or 0.9 per nm²)", "kick": "It's given to the Cl atom, along the outward normal.", "series": "Other records change the material, its ending, the modifier, its coverage, the kicked atoms or the angle.", "method": "Born–Oppenheimer molecular dynamics in plane-wave PAW DFT, with r²SCAN in VASP, a cutoff of 400 eV and no dipole correction. It has Γ alone, Gaussian smearing of 0.08 eV, whose free energy it follows, and the PAW files Cl, Hf_pv and O.", "search": "The kicked atoms are given one common velocity, and the rest start still, at 0 K. Velocity Verlet moves them on VASP's forces, with no thermostat and a time step that keeps each move under about 0.1 Å. As bonds stretch, the electrons are solved again from spin-polarised starts, and a lower state is taken. A trial near the threshold then goes back to about where that state became the lower. The energy that it still gains is added to the outward motion of the kicked atoms and their ligands. A trial ends once the leading atom has turned back, or has come clear, with whatever it carries, by 2.5 Å more than the covalent radii's sum and at least 4 Å, or by 0.8 Å less once it's over the whole slab and pulled by under 0.2 eV/Å. One that does neither in 1.6 ps or 700 steps, or that nears the slab's next image, counts as not leaving. One that is clear counts as leaving if it has energy to spare. That is its kinetic energy along the normal, less the binding that remains and the numerical drift of the total energy, of which a hot molecule, or one with atoms that weren't kicked, is charged only its rise's share. The binding comes from the slab and the fragment calculated apart, each neutral and as it stands. Kicks are tried until one that takes it off and one that doesn't lie within 6%. That assumes that a stronger kick never does less, which can fail where the atom runs into others or can take them with it. Where that seemed likely, a weaker kick was tried too.", "limits": "This is one site and one direction, and counts only the first flight. What leaves is taken to be neutral, and the electrons stay in their lowest state that was found. Their total spin is free to change, which a real flight may be too quick for, and would then cost more. There are no vibrations, which would spread the threshold, and no spin–orbit coupling, which would lower it for a heavy open-shell atom. It isn't the ion energy at which sputtering begins, since an ion passes on only part of its energy, and that has to be turned outwards.", "check_against_measurements": "Three thresholds in r²SCAN were checked against electron-beam damage. A threshold's largest part is the energy to free an atom, which was checked by 24 elements' cohesive energies, without zero-point or spin–orbit terms. In r²SCAN those are a mean of 0.36 eV (6%) off, and the differences between elements 0.51 eV (25%), of which 94% have the right sign. The three thresholds meet the marks that were set beforehand, and those differences miss theirs, of 20%. Neither check has a surface of this sort, so it's unchecked.", "slab": "Hf₃₂Cl₂O₆₃, over 106 Å². The slab was cut from the bulk crystal, with 4 trilayers, of which the lowest is held. Its back is bare and relaxed. All that, and any count in its name, describes the surface as it was first made. A further search with nothing added, on learned potentials and then in DFT, found a rearranged form, which is the start here. Its energy against the first, in eV a cell, is -0.35 in r²SCAN+rVV10, -0.07 in RPBE and -0.15 in rev-vdW-DF2. Back bonds broken: 2 Hf–O. New ones: 2 Hf–O. A real surface needn't have this form. The modified layer is the lowest, in r²SCAN+rVV10 in our DFT code, of those that learned potentials proposed after 4,911 trial structures. A plasma leaves a layer that is less ordered, and often thicker. Its lattice is r²SCAN+rVV10's, from our DFT code. Its free atoms were relaxed in r²SCAN in VASP, to a largest force of 0.04 eV/Å.", "threshold_in_r²SCAN": {"eV": 6.52, "between_eV": [6.481, 6.837], "found": "where the spare energy vanishes, by interpolation", "the_Cl_leaves_just_above_it_as": "Cl", "ratio_to_the_frozen_removal_energy": 1.16}, "doubts": ["Some of these results are doubtful; see the notes after them."], "the_kicked_atoms": {"about": "In r²SCAN, before the kick. Bonds are judged by distance, up to 1.25 times the covalent radii's sum, but none is counted between a compound's cations, and only one for an H on a non-metal. Bader's charges scatter by about 0.1 e between like atoms.", "kicked_mass_Da": 35.5, "depth_of_the_Cl_under_the_highest_atom_Å": 0.0, "bonds_to_the_rest_Å": {"Cl–Hf": [2.38]}, "Bader_charges_e": {"the_kicked_Cl": -0.65, "mean_of_the_atoms_that_hold_it": {"Hf": 2.5}}, "the_slab's_gap_on_these_k_points_eV": 4.29}, "frozen_removal_energy": {"about": "The energy to take the kicked atoms far away with every atom frozen, theirs and the slab's, as single points on the r²SCAN structure. The slab and the free atoms are each neutral, and each the lowest that a few starting spins led to. The other methods start from r²SCAN's electronic states, and only rVV10 has long-range dispersion. Nothing relaxes, so it's more than a desorption energy.", "eV": {"r²SCAN": 5.63, "r²SCAN+rVV10": 5.75, "PBEsol": 5.72, "RPBE": 5.17, "HSE06": 5.53}, "the_methods": "agree that it costs energy", "spread_eV": 0.58, "spread_%_of_r²SCAN's": 10.2, "moments_in_r²SCAN_μB": {"free Cl": 1, "the slab that is left": 1.0}}, "trials_in_r²SCAN": [{"kick_eV": 6.481, "outcome": "Cl comes clear, but would fall back", "after_fs": 94, "steps_calculated": 42, "highest_rise_Å": 3.62, "kinetic_energy_along_the_normal_eV": 1.21, "binding_that_remains_eV": 1.17, "spare_eV": -0.04, "gained_by_changes_of_spin_state_eV": 0.03, "drift_of_the_total_energy_%_of_the_kick": 1.2}, {"kick_eV": 6.837, "outcome": "Cl leaves", "after_fs": 86, "steps_calculated": 41, "highest_rise_Å": 3.59, "kinetic_energy_along_the_normal_eV": 1.61, "binding_that_remains_eV": 1.18, "spare_eV": 0.34, "gained_by_changes_of_spin_state_eV": 0.02, "drift_of_the_total_energy_%_of_the_kick": 1.2}, {"kick_eV": 8.176, "outcome": "Cl leaves", "after_fs": 70, "steps_calculated": 42, "highest_rise_Å": 3.55, "kinetic_energy_along_the_normal_eV": 3.05, "binding_that_remains_eV": 1.16, "spare_eV": 1.82, "gained_by_changes_of_spin_state_eV": 0.03, "drift_of_the_total_energy_%_of_the_kick": 0.9}], "the_slowest_flight_that_left": {"about": "In r²SCAN, after the kick of 6.837 eV. The rise, the kinetic energy and the pull are along the normal, for the centre of mass of the kicked atoms with any ligands that hung on them, less any that have broken away. Their moment is that within the PAW spheres, which hold only part of it.", "columns": ["fs", "rise_Å", "kinetic_energy_eV", "the_cell's_potential_energy_eV", "pull_back_eV_per_Å", "moment_μB"], "rows": [[8.82, 0.53, 6.09, 0.74, 2.23, 0.0], [18.62, 1.06, 4.84, 1.92, 2.3, 0.0], [27.73, 1.5, 3.9, 2.8, 1.93, 0.0], [39.95, 2.03, 3.01, 3.61, 1.47, 0.0], [53.72, 2.55, 2.35, 4.23, 1.07, 0.0], [69.08, 3.07, 1.88, 4.7, 0.74, 0.0], [82.98, 3.5, 1.65, 4.94, 0.45, 0.27]], "hardest_pull_eV_per_Å": 2.41, "at_a_rise_of_Å": 0.79, "as_Cl_comes_clear": {"angle_from_the_normal_deg": 17, "kinetic_energy_of_its_sideways_motion_eV": 0.16, "kinetic_energy_of_the_slab_eV": 0.18, "largest_move_of_an_atom_of_the_slab_Å": 0.49}}, "least_energy_of_a_particle_that_could_give_the_kick": {"about": "By the kinematics of one elastic head-on collision, from the r²SCAN threshold. They hold only for one direct hit from behind the atom, as by an electron that has crossed a thin foil, and aren't thresholds for a plasma's ions.", "an_ion_eV": {"He": 17.9, "Ne": 7.05, "Ar": 6.54, "Kr": 7.8, "Xe": 9.74}, "an_electron_keV": 96.3}, "tests_of_the_method": {"The frozen removal energy in r²SCAN on a shifted 2×2 mesh": {"eV": 5.67, "difference_eV": 0.04, "difference_%": 0.7}}, "structure": {"about": "In Å, with atoms counted from 0.", "cell": [[10.179, 0.0, 0.0], [0.0, 10.368, 0.0], [0.0, 0.0, 24.8]], "symbols": ["O", "O", "O", "O", "O", "O", "O", "O", "Hf", "Hf", "Hf", "Hf", "Hf", "Hf", "Hf", "Hf", "O", "O", "O", "O", "O", "O", "O", "O", "O", "O", "O", "O", "O", "O", "O", "O", "Hf", "Hf", "Hf", "Hf", "Hf", "Hf", "Hf", "Hf", "O", "O", "O", "O", "O", "O", "O", "O", "O", "O", "O", "O", "O", "O", "O", "O", "Hf", "Hf", "Hf", "Hf", "Hf", "Hf", "Hf", "Hf", "O", "O", "O", "O", "O", "O", "O", "O", "O", "O", "O", "O", "O", "O", "O", "O", "Hf", "Hf", "Hf", "Hf", "Hf", "Hf", "Hf", "Hf", "O", "O", "O", "O", "O", "O", "O", "Cl", "Cl"], "positions": [[4.043, 3.686, 2.0], [4.043, 8.87, 2.0], [9.132, 3.686, 2.0], [9.132, 8.87, 2.0], [1.29, 1.035, 2.263], [1.29, 6.219, 2.263], [6.38, 1.035, 2.263], [6.38, 6.219, 2.263], [2.806, 4.949, 2.895], [2.806, 10.134, 2.895], [7.896, 4.949, 2.895], [7.896, 10.134, 2.895], [0.106, 2.399, 3.099], [0.106, 7.583, 3.099], [5.196, 2.399, 3.099], [5.196, 7.583, 3.099], [1.55, 3.67, 3.667], [1.55, 8.854, 3.667], [6.64, 3.67, 3.667], [6.64, 8.854, 3.667], [3.633, 1.3, 3.998], [3.633, 6.484, 3.998], [8.723, 1.3, 3.998], [8.723, 6.484, 3.998], [3.908, 3.973, 4.596], [3.923, 9.164, 4.557], [9.003, 3.983, 4.595], [9.002, 9.16, 4.599], [0.865, 1.604, 5.0], [0.863, 6.788, 4.981], [5.955, 1.61, 4.994], [5.953, 6.792, 4.976], [2.453, 2.823, 5.477], [2.476, 7.986, 5.438], [7.551, 2.814, 5.461], [7.554, 7.986, 5.465], [4.743, 0.23, 5.806], [4.753, 5.419, 5.807], [9.836, 0.231, 5.828], [9.823, 5.437, 5.814], [1.209, 4.184, 6.299], [1.212, 9.325, 6.305], [6.315, 4.163, 6.292], [6.33, 9.367, 6.279], [3.174, 1.294, 6.735], [3.195, 6.475, 6.684], [8.279, 1.308, 6.723], [8.261, 6.462, 6.684], [3.543, 3.815, 7.197], [3.611, 9.02, 7.076], [8.651, 3.828, 7.192], [8.699, 9.034, 7.206], [0.44, 0.995, 7.675], [0.476, 6.241, 7.657], [5.504, 0.97, 7.673], [5.581, 6.193, 7.604], [2.046, 4.954, 8.085], [2.086, 10.114, 8.061], [7.137, 4.961, 8.077], [7.137, 10.13, 8.091], [4.267, 2.324, 8.51], [4.395, 7.629, 8.407], [9.371, 2.359, 8.468], [9.548, 7.667, 8.516], [0.695, 3.678, 8.95], [0.896, 8.857, 9.053], [5.782, 3.666, 8.922], [6.03, 8.719, 8.925], [2.669, 1.229, 9.389], [2.922, 6.449, 9.276], [7.806, 1.29, 9.335], [8.007, 6.502, 9.298], [3.063, 3.909, 9.842], [3.377, 9.059, 9.639], [8.156, 3.954, 9.858], [8.3, 9.147, 9.908], [5.035, 1.576, 10.332], [5.319, 6.713, 10.232], [-0.011, 1.57, 10.382], [0.19, 6.849, 10.375], [1.47, 2.886, 10.81], [1.979, 7.842, 10.748], [6.501, 2.865, 10.769], [6.96, 7.734, 10.688], [3.496, 0.317, 11.123], [4.079, 5.34, 10.922], [8.727, 0.458, 11.111], [9.171, 5.383, 10.958], [0.37, 4.208, 11.738], [2.192, 9.409, 11.862], [5.454, 4.187, 11.735], [2.639, 1.847, 11.975], [2.873, 6.472, 11.898], [7.851, 6.46, 11.898], [7.61, 1.753, 11.963], [5.63, -0.974, 12.134], [9.252, -1.034, 12.885]], "held_atoms": [0, 1, 2, 3, 4, 5, 6, 7, 8, 9, 10, 11, 12, 13, 14, 15, 16, 17, 18, 19, 20, 21, 22, 23], "kicked_atoms": [96], "direction_of_the_kick": [0, 0, 1], "moves_of_over_0.2_Å_by_the_end_of_the_trial_at_6.837_eV": {"O 70": [0.11, -0.14, 0.08], "O 75": [0.16, -0.12, 0.45], "O 89": [-0.2, 0.1, -0.13], "Cl 96": [-0.23, 0.53, 3.59]}}, "notes_on_the_results": {"doubts": ["At 6.481 eV much binding remained where the trajectory stopped, 1.17 eV (18% of the kick). That usually means that the fragment still shares charge with the slab, which r²SCAN exaggerates. Any further loss to the slab is neglected.", "At 6.837 eV much binding remained where the trajectory stopped, 1.18 eV (17% of the kick). That usually means that the fragment still shares charge with the slab, which r²SCAN exaggerates. Any further loss to the slab is neglected."]}, "run_times": ["r²SCAN relaxation in VASP (97 atoms): 629 s on 16 vCPUs (AMD EPYC).", "single point in VASP (r²SCAN), 7 runs (96 to 97 atoms): 174 to 1,709 s each on 16 vCPUs (AMD EPYC).", "single points of a free atom or molecule in VASP, in several spin states (r²SCAN) (1 atoms): 31 s on 16 vCPUs (AMD EPYC).", "a leg of a r²SCAN trajectory in VASP, 5 runs (97 atoms): 1,216 to 4,645 s each on 16 vCPUs (AMD EPYC, Intel Xeon).", "single points in VASP (r²SCAN, r²SCAN+rVV10, PBEsol, RPBE), 2 runs (96 to 97 atoms): 465 to 707 s each on 16 vCPUs (AMD EPYC).", "single points of a free atom or molecule in VASP, in several spin states (r²SCAN, r²SCAN+rVV10, PBEsol, RPBE) (1 atoms): 41 s on 16 vCPUs (AMD EPYC).", "r²SCAN single point in VASP, with Bader's charges by critic2 (97 atoms): 237 s on 16 vCPUs (AMD EPYC).", "single points in VASP (r²SCAN, HSE06), 2 runs (96 to 97 atoms): 984 to 1,657 s each on 16 vCPUs (AMD EPYC, Intel Xeon).", "single points of a free atom or molecule in VASP, in several spin states (r²SCAN, HSE06) (1 atoms): 42 s on 16 vCPUs (Intel Xeon)."]}